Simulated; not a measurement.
{"formula": "TbMnO3", "space_group": "Pnma", "property": "the electronic and static permittivities, Born charges and optical vibrations at Γ", "method": {"name": "the dielectric response, starting from the crystal as relaxed in PBE", "program": "our DFT code", "run_in": "PBE", "as_run": ["Our DFT code calculated the response to a field and the vibrations at Γ by perturbation theory in PBE, for the relaxed crystal, in its magnetic order and averaged over that order's domains."], "by_quantity": ["birefringence: PBE, of the electrons alone, at long wavelengths; in size", "refractive index: PBE, of the electrons alone, at long wavelengths"], "in_general": "Perturbation theory gives the electronic permittivity and, except in most magnets, the Born charges. Where it can't take the ground state's functional, another stands in. Harmonic vibrations give the ions' part. Against measurements, r²SCAN's electronic permittivity was typically 5% off (HSE06's 2%), at worst 31% high or 66% low, and the top frequency 3%. Across 120 crystals, r²SCAN's static permittivity was typically 4% off below 20, and 21% above. Our DFT code gives the electrons' response and force constants. A repeat uses VASP. Our own scripts take slopes where runs give only forces or Berry phases, impose symmetry and sum rules, find the modes, and apply Gonze and Lee's formulas.", "caveats": ["In our tests r²SCAN's ε∞ was 7% above measurement in GaAs, but 29% in Cu₂O, whose band edge has d states.", "Our PAW files hold the 4f electrons of Tb in the core, as those of a trivalent ion, so its 4f moments and levels are left out unless a method treats that shell by name."]}, "notes": ["Our DFT code calculated the response to a field and the vibrations at Γ by perturbation theory in PBE, for the relaxed crystal, in its magnetic order and averaged over that order's domains."], "caution": "Some of these results are doubtful; see the notes after them.", "values": {"electronic_permittivity": 7.95, "static_permittivity": 23.0, "refractive_index": 2.819, "birefringence": 0.291, "lowest_optical_vibration_at_Γ_in_cm⁻¹": 69, "highest_vibration_at_Γ_without_the_longitudinal_shift_in_cm⁻¹": 619, "highest_vibration_at_Γ_with_the_longitudinal_shift_in_cm⁻¹": 656}, "structure": {"cell": {"a": 5.944, "b": 7.369, "c": 5.297}, "sites": [["Tb", "4c", 0.088, 0.25, 0.4811], ["Mn", "4a", 0, 0, 0], ["O", "4c", 0.4656, 0.25, 0.6103], ["O", "8d", 0.1697, 0.5526, 0.7025]], "relaxed_in": "PBE", "starting_structure": "a measured one from the Crystallography Open Database"}, "notes_on_the_results": {"notes": ["Electronic permittivity ε∞, with the ions held: 8.62 along a, 6.99 along b and 8.23 along c, with a mean of 7.95. Well below the gap and above the vibrations, the mean gives a refractive index of 2.819, and the birefringence is 0.291. In PBE, whose gaps are usually too narrow, the least direct gap is only 0.84 eV, so the index and the figures that follow from it may be too large. In our tests r²SCAN's ε∞ was 7% above measurement in GaAs, but 29% in Cu₂O, whose band edge has d states.", "Born charges in e, as means over directions: Tb +3.89 (principal values +3.60, +3.78 and +4.29), Mn +3.53 (principal values +2.74, +3.82 and +4.04), O1 −2.42 (principal values −3.51, −2.10 and −1.66), O2 −2.50 (principal values −3.31, −2.19 and −2.00).", "Static permittivity, with the ions free and the cell held: 21.6 along a, 20.6 along b and 26.8 along c, with a mean of 23.0. Of the 15.0 that the ions add to the mean, 2.91 comes from the vibration at 190 cm⁻¹ (kinetic energy 50% Mn, 26% O and 24% Tb), 2.45 from that at 229 cm⁻¹ (46% O, 39% Mn and 15% Tb) and 1.54 from that at 358 cm⁻¹ (72% O and 27% Mn). The lowest vibration that adds 0.1 or more is at 102 cm⁻¹ (65% Tb and 30% Mn), and adds 0.32. The polar vibrations' mean frequency, weighted by what each adds and taken over inverse squares, is 216 cm⁻¹.", "Optical vibrations at Γ, without the longitudinal shift, run from 69 to 619 cm⁻¹, and number 57. The lowest one's kinetic energy is 76% Tb and 21% Mn, and the highest one's 99% O. With the field that a long polar wave brings, the highest frequency in any direction is 656 cm⁻¹, and that vibration's kinetic energy is 80% O and 19% Mn."], "on_the_method": {"caveats": ["In PBE, whose gaps are usually too narrow, the least direct gap is only 0.84 eV, so the index and the figures that follow from it may be too large."]}}, "run_times": {"this_calculation": ["Our DFT code, PBE DFPT Γ-point phonons, permittivity and Born charges with their ground state (40 atoms, 48 k-points, 192-point k-mesh for the field's response in a reduced basis, spin-polarised): 95 min on 32 vCPUs (AMD EPYC)."]}}